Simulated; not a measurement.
{"formula": "Ba2(BO3)Br", "space_group": "P-3m1", "property": "point defect", "of": {"defect": "Se on Br's site"}, "method": {"name": "r²SCAN supercell at one k-point, searched from several starting structures in PBEsol, corrected for its size, and set against HSE06's band edges", "program": "VASP 6.6.1, with our DFT code for the band edges and the permittivity, and pydefect 0.10.1 for the correction", "known_error": "Twenty-four acceptors' levels were 0.26 eV from measured ones on average, and mostly too deep, and localised holes were up to 0.8 eV too deep; formation energies were 0.5 eV off for Schottky and Frenkel pairs, nearly all in halides, and a like calculation of neutral oxygen vacancies was 0.8 eV off."}, "notes": ["Charges from +1 to −1 were calculated, in a supercell of 56 atoms whose images lie 11.1 Å apart. There, at one mean-value k-point, away from Γ, VASP relaxed eight defect structures with PBEsol, and then, with r²SCAN, the best at each charge that the defect held. A relaxation stops, often at its first step in the second functional, once it is predicted to gain under 4 meV more in the first or 8 meV in the second, and that gain is counted. One that runs out of steps may have up to 50 meV left. The size correction (after Kumagai and Oba) uses a static permittivity of 7.5 to 9.5 by axis.", "The remaining notes are on the crystal's structure and ground state.", "The gap in r²SCAN is typically 20 to 30% too narrow, by our tests."], "caution": "Some of these results are doubtful; see the notes after them.", "values": {"host_band_gap_eV": 4.89, "stable_charges": [0, -1], "further_charges_may_be_stable": true, "transition_levels": [{"charges": "0/-1", "above_valence_band_eV": 1.39, "below_conduction_band_eV": 3.5, "kind": "hole localised at the defect"}], "formation_energy_with_fermi_level_at_valence_band_top_eV": {"0": 0.85, "-1": 2.24}, "formation_energy_with_fermi_level_in_mid_gap_eV": -0.2, "growth_for_these_energies": {"favours_the_defect": "most", "chemical_potentials_from_elements_at_0_K_eV": {"Se": -0.11, "Br": -1.75}, "in_equilibrium_with": ["solid Ba₅(BO₃)₃Br from the Materials Project", "solid BaSe₂ from the Materials Project"]}, "unpaired_electrons": {"0": 1, "-1": 0}, "capture_of_a_carrier": {"charge_before": 0, "captures": "electron", "zero_phonon_line_eV": 3.5, "relaxation_energy_eV": 0.72, "mean_phonon_energy_meV": 33, "huang_rhys_factor": 22.0, "classical_barrier_to_nonradiative_capture_eV": 2.69, "emission_peak_if_radiative_eV": 2.78, "emission_width_at_300_K_eV": 0.48}}, "structure": {"cell": {"a": 5.527, "c": 11.089}, "sites": [["Ba", "2d", "1/3", "2/3", 0.0733], ["Ba", "2d", "1/3", "2/3", 0.7019], ["B", "2c", 0, 0, 0.1322], ["O", "6i", 0.1449, 0.8551, 0.8681], ["Br", "2d", "1/3", "2/3", 0.3874]], "relaxed_in": "r²SCAN", "starting_structure": "a calculated one from the Open Quantum Materials Database"}, "ground_state": {"method": "r²SCAN", "program": "our DFT code", "energy_above_hull_meV_per_atom": 0, "magnetic_order": "none"}, "notes_on_the_results": {"notes": ["Aligned by the mean electrostatic potential, HSE06's valence-band top lies 0.78 eV below r²SCAN's, and its conduction-band bottom 0.21 eV above r²SCAN's, whose gap is 3.89 eV with the supercell's settings. Unless it is said below, a deep level stays put while those edges move, so its depth changes by that edge's shift.", "At the level (0/−1) the hole is localised on a single Se (one with 5 Ba neighbours). Its energy is taken from the orbital that it empties, in the distorted cell with that orbital filled, since r²SCAN would spread it out, and moves with the valence-band top from r²SCAN to HSE06. It isn't known whether the defect can turn positive, since no starting structure put a second hole into the first one's distortion.", "At a charge of −1, it has 5 Ba at 3.22 to 3.43 Å, 6 O at 4.00 Å and 3 Br at 4.12 Å, where Br had 5 Ba at 3.34 to 3.49 Å, 6 O at 3.96 Å and 3 Br at 4.05 Å. At a charge of 0 the defect has the localised hole. 84% of its orbital is on one Se. The Se's 5 bonds to Ba, of 3.22 to 3.43 Å, lengthen by between 0.06 and 0.15 Å.", "At a charge of 0 the defect can capture an electron from the conduction-band bottom, which frees 3.50 eV. The atoms then move, by 3.4 amu^½ Å in mass-weighted distance, and give 0.72 eV to phonons, so the emission peaks at 2.78 eV. Of that relaxation, 0.40 eV is the correction for the cell's size, mostly for the ions' polarisation beyond it. The motion and its forces are only those within the cell. By the forces that set off that motion, the phonons' mean energy is 33 meV, and so the Huang–Rhys factor is 22. That makes the band 0.36 eV wide at half its height in the cold, and 0.48 eV at 300 K. The two states' parabolas cross 2.7 eV up, which is the classical barrier to capture without light. Any error in HSE06's gap passes into these energies. Stiff modes rule the phonons' mean energy, so the Huang–Rhys factor is a lower bound. In our tests in GaN, this method's emission peaks were 0.15 to 0.9 eV too low.", "By this method a hole also traps itself in the perfect crystal, by 0.50 eV, so no more than the rest of its depth binds it to the defect.", "Br₂ and O₂ are taken as no richer than at 1000 K and 1 bar, and all else is at 0 K. With the Fermi level less than 2.65 eV below the conduction-band bottom its energy is below zero, so it would form until it had pushed the Fermi level back.", "Only the nearest neighbours are listed, so longer bonds may be left out. HSE06 often makes so wide a gap too narrow, by a few tenths of an eV or, in the widest, by over 2 eV, so levels may lie further from one edge or both than is given, and one just inside the true gap may be missed. The edges' error also passes into the formation energies of charged states, and of those with a shallow or localised carrier."]}, "run_times": {"this_property": ["Our DFT code, r²SCAN single point (14 atoms, 36 k-points): 6 s on 4 vCPUs (Intel Xeon).", "Our DFT code, HSE06 single point with band energies (14 atoms, 36 k-points, bands at 1 k-point): 27 s on 16 vCPUs (Intel Xeon).", "Our DFT code, r²SCAN single point with band energies (14 atoms, 81 k-points, bands at 4 k-points): 6 s on 4 vCPUs (Intel Xeon).", "Our DFT code, r²SCAN DFPT Γ-point phonons, permittivity and Born charges with their ground state (14 atoms, 36 k-points, further k-points of its own for the field's response): 22 s on 16 vCPUs (AMD EPYC).", "pydefect, finite-size charge corrections, 14 runs: 2 to 5 s each on 4 vCPUs, summing to 44 s.", "Its runs, timed or not, include those on the perfect crystal, and any on an element, but not those behind its hull of competing phases."]}}